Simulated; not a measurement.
{"formula": "C7H9Br4NTi", "space_group": "Aea2", "property": "spin–orbit splittings at the band edges", "method": {"name": "r²SCAN with spin–orbit coupling", "program": "dft", "known_error": "In our tests on 11 semiconductors with no atom heavier than tellurium, r²SCAN's split-off energies were typically 5% under the measured ones (in Carrier and Wei, arXiv:cond-mat/0403409), while its gaps are usually too narrow, and its spin splittings have had only one test against measurement (Sakano et al., arXiv:1205.3005)."}, "notes": ["The bands, and so the gap, were made self-consistent with spin–orbit coupling, with no atom moved.", "Coordinates of k are in the reciprocal axes of the conventional cell.", "The remaining notes are on the crystal's structure and ground state.", "In a crystal of molecules, the gap in r²SCAN+rVV10 was typically 35 to 45% narrower than by G₀W₀ in our tests."], "values": {"r²SCAN_gap_without_the_coupling_eV": 2.44, "r²SCAN_gap_with_the_coupling_eV": 2.41, "valence_top_at": "near k = (0, 0.08, 0)", "conduction_bottom_at": "near k = (0, 0.75, 0)", "valence_spin_splitting_meV": 14, "valence_spin_splitting_coefficient_α_eV_Å": 0.15, "conduction_spin_splitting_meV": 8, "conduction_spin_splitting_coefficient_α_eV_Å": "under 0.05"}, "structure": {"cell": {"a": 10.966, "b": 11.601, "c": 9.777}, "sites": [["N", "4a", 0, 0, 0], ["H", "4a", 0, 0, 0.3927], ["H", "8b", 0.0542, 0.2197, 0.9175], ["H", "8b", 0.1052, 0.1565, 0.262], ["H", "8b", 0.1574, 0.2427, 0.0531], ["H", "8b", 0.1921, 0.1408, 0.9244], ["Ti", "4a", 0, 0, 0.7779], ["C", "4a", 0, 0, 0.2819], ["C", "8b", 0.0572, 0.0856, 0.0682], ["C", "8b", 0.0584, 0.0869, 0.2101], ["C", "8b", 0.1185, 0.1772, 0.9864], ["Br", "8b", 0.0946, 0.133, 0.6283], ["Br", "8b", 0.1852, 0.3869, 0.3175]], "relaxed_in": "r²SCAN+rVV10", "starting_structure": "a measured one from the Crystallography Open Database"}, "ground_state": {"method": "r²SCAN+rVV10", "program": "dft", "energy_above_hull_meV_per_atom": 111, "magnetic_order": "none"}, "notes_on_the_results": {"notes": ["Without the coupling, neither edge is a threefold level that lies clear of the other bands, so no split-off energy is given.", "Spins at the valence edge: the band's two branches lie 14 meV apart. The edge lies 0.045 Å⁻¹ from Γ, where time reversal makes them meet, and 4.2 meV higher than the band there. Near Γ they part by 2αk, with a linear coefficient α of 0.15 eV Å along [0 1 0] and next to nothing across it. The spins keep mostly to one axis, along [1 0 0]. Their component along it makes up 97% of their squared length, with each direction of k weighted by its splitting squared. Rashba's pattern makes up 33% of the spins' squared length, with the same weights.", "Spins at the conduction edge: the band's two branches lie 7.8 meV apart. The edge lies 0.135 Å⁻¹ from the zone-boundary point k = (0, 1, 0), where time reversal makes them meet, and 2.1 meV lower than the band there. Near that point they have no splitting that is linear in k, or one with a coefficient under 0.05 eV Å. The fit gives about 0.030, which is too small to be resolved here.", "The remaining notes are on the crystal's structure and ground state.", "The crystal's relaxation began in space group C2 with 44 atoms in the primitive cell, and ended within 0.03 Å of the higher symmetry of space group Aea2."]}, "run_times": {"this_property": ["r²SCAN single point, 2 runs (44 atoms): 9 s (18 k-points) and 18 s (72 k-points) on 16 vCPUs (AMD EPYC).", "r²SCAN single point with band energies, 2 runs (44 atoms, 18 k-points): 19 s (bands at 20 k-points) and 53 s (bands at 51 k-points) on 16 vCPUs.", "r²SCAN+SOC single point with band energies (44 atoms, 18 k-points, with a search for the band edges over many further k-points): 1.9 min on 16 vCPUs (Intel Xeon).", "Together these used 56 vCPU-minutes."]}}